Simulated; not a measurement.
{"formula": "La2Mn2O3Se2", "space_group": "I4/mmm", "property": "surface energy and band edges", "of": {"face": "(1 0 3)", "termination": "half a plane of MnO, with Se at 0.70 Å beneath it as cut"}, "method": {"name": "r²SCAN on a slab, with HSE06 for the band edges that are marked so", "program": "dft", "known_error": "Magnets with a gap are untested, and on ten faces of other crystals ionisation energies were on average 0.8 eV too low in r²SCAN and 0.4 eV off in HSE06, and up to 1.7 and 1.1 too low."}, "notes": ["The slab was started in the crystal's magnetic order, and no other was tried at the face.", "The band edges are the crystal's own, and leave out the face's states in the gap.", "The moments are sizes, for each element's outermost atoms, however deep those lie. Each is within a sphere whose radius is about 0.4 of its atom's shortest bond, so a change in that bond at the face changes the value by that alone.", "The cut leaves half of one plane on each side, and a face that ends in a whole plane can have very different values.", "The cut breaks 8.5 La–Se (3.36 Å), 4.3 La–O (2.39 Å), 4.3 Mn–Se (2.80 Å) and 2.1 Mn–O (2.05 Å) bonds per nm², besides 4.3 Mn–Mn (2.91 Å) contacts, for the two new faces together.", "The slab's atoms weren't shaken in DFT, so any distortion that orders the orbitals at the face may have been missed. In our tests with a U on six faces whose ions have a choice of orbitals, shaking lowered two surface energies, by 12 and 23%.", "The slab is bare and stoichiometric. A learned potential (PET-OMat) chose its cut and starting positions, from which r²SCAN relaxed it, with its middle held. A reconstruction may have been missed.", "The remaining notes are on the crystal's structure and ground state.", "r²SCAN can choose the wrong magnetic order, or give one to a crystal that really has none."], "caution": "The crystal's structure or ground state is in some doubt; see the notes after the results.", "values": {"surface_energy_J_per_m2": 0.78, "ionisation_energy_eV": 4.04, "electron_affinity_eV": 2.74, "ionisation_energy_hse06_eV": 4.72, "electron_affinity_hse06_eV": 2.22, "gap_at_face_eV": 1.2, "filled_surface_states_above_valence_top_eV": 0.11, "tensile_surface_stress_averaged_over_directions_N_per_m": 2.0, "outer_atoms_move_out_from_slab_middle_A": {"O": -0.4, "Mn": -0.31}, "moment_within_spheres_of_topmost_atoms_μB": {"Mn": 3.92}, "their_moment_within_spheres_in_the_crystal_μB": {"Mn": 3.92}}, "structure": {"cell": {"a": 4.11, "c": 19.154}, "sites": [["La", "4e", 0, 0, 0.1867], ["Mn", "4c", 0, 0.5, 0], ["O", "2a", 0, 0, 0], ["O", "4d", 0, 0.5, 0.25], ["Se", "4e", 0, 0, 0.401]], "relaxed_in": "r²SCAN", "starting_structure": "a calculated one from the Materials Project", "slab": {"atoms": 90, "thickness_A": 17.3, "surface_cell": {"a": 4.11, "b": 22.78, "gamma": 90.0}}}, "ground_state": {"method": "r²SCAN", "program": "dft", "energy_above_hull_meV_per_atom": 0, "magnetic_order": "antiferromagnetic"}, "notes_on_the_results": {"notes": ["Another cut of this face gives 0.79 J/m², as the mean of its two sides.", "The remaining notes are on the crystal's structure and ground state.", "Without a U, the gap in r²SCAN of a compound with moments on an open d shell can be several times too narrow."]}, "run_times": {"this_property": ["The learned potential PET-OMat, first guess at the structure, which DFT may not use (9 atoms): 11 s on 4 vCPUs (AMD EPYC).", "The learned potential PET-OMat, screening and relaxations of candidate slabs, 4 runs (at most 96 atoms): from 58 s (1 face) to 7.7 min (12 faces) on 16 vCPUs (AMD EPYC), summing to 12 min.", "r²SCAN single point, 22 runs (spin-polarised): from 6 s (18 atoms, 48 k-points) to 4.4 min (18 atoms, 714 k-points) on 16 vCPUs, summing to 28 min.", "r²SCAN single point, 5 runs (spin-polarised): from 17 s (9 atoms, 70 k-points) to 33 s (18 atoms, 60 k-points) on 4 vCPUs (Intel Xeon), summing to 2.0 min.", "r²SCAN single point (90 atoms, 42 k-points, spin-polarised, cell with vacuum): 20 min on 32 vCPUs (Intel Xeon).", "r²SCAN relaxation in a fixed cell, 10 runs (spin-polarised, cell with vacuum): from 21 s (36 atoms, 9 k-points, 4 steps) to 3.2 min (54 atoms, 16 k-points, 4 steps) on 16 vCPUs, summing to 17 min.", "r²SCAN single point with band energies, 5 runs (spin-polarised, cell with vacuum): from 2.1 min (54 atoms, 25 k-points, bands at 38 k-points) to 8.2 min (90 atoms, 10 k-points, bands at 15 k-points) on 16 vCPUs, summing to 24 min.", "r²SCAN single point with band energies (9 atoms, 75 k-points, bands at 1 k-point, spin-polarised): 10 s on 4 vCPUs (Intel Xeon).", "HSE06 single point with band energies (9 atoms, 75 k-points, bands at 5 k-points, spin-polarised): 59 s on 16 vCPUs (Intel Xeon).", "HSE06 single point, 5 runs (spin-polarised, cell with vacuum): from 2.3 min (54 atoms, 3 k-points) to 5.5 min (36 atoms, 9 k-points) on 16 vCPUs, summing to 19 min.", "Together these used 38 vCPU-hours.", "These runs were for 6 cuts of its faces together."]}}